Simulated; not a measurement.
{"formula": "Hf2ZrTaN", "space_group": "P4/mmm", "property": "electric field gradients and quadrupole couplings", "method": {"name": "r²SCAN", "program": "dft", "known_error": "In our tests on 74 crystals, 83 quadrupole couplings of various elements lay typically 10% from the measured ones, and within 25% four times in five, though small ones can be far off."}, "notes": ["The gradients are for atoms at rest. Vzz is the tensor's principal value of largest size. A coupling is the size of eQVzz/h, for the isotope's tabulated quadrupole moment Q (Stone, IAEA, INDC(NDS)-0833, 2021).", "Spin–orbit coupling is left out, which can move the gradients at and beside Hf and Ta. In our tests it moved some heavy elements' by next to nothing, and Bi's in Bi₂Se₃ by over half."], "caution": "Some of these results are doubtful; see the notes after them.", "values": {"sites": {"Hf": {"Vzz_1e21_V_per_m2": -26.0, "asymmetry": 0.02, "isotope": "177Hf", "quadrupole_coupling_size_MHz": 2119, "highest_NQR_line_MHz": 454}, "Zr": {"Vzz_1e21_V_per_m2": -9.7, "asymmetry": 0.0, "isotope": "91Zr", "quadrupole_coupling_size_MHz": 41.3, "highest_NQR_line_MHz": 12.4}, "Ta": {"Vzz_1e21_V_per_m2": -4.74, "asymmetry": 0.0, "isotope": "181Ta", "quadrupole_coupling_size_MHz": 363, "highest_NQR_line_MHz": 77.8}, "N": {"Vzz_1e21_V_per_m2": 0.46, "asymmetry": 0.0, "Vzz_axis": "along c (towards a neighbouring Zr)", "isotope": "14N", "quadrupole_coupling_size_MHz": 0.228, "highest_NQR_line_MHz": 0.171}}}, "structure": {"cell": {"a": 4.421, "c": 4.532}, "sites": [["Hf", "2e", 0, 0.5, 0.5], ["Zr", "1a", 0, 0, 0], ["Ta", "1c", 0.5, 0.5, 0], ["N", "1b", 0, 0, 0.5]], "relaxed_in": "r²SCAN", "starting_structure": "a calculated one from the Alexandria database"}, "ground_state": {"method": "r²SCAN", "program": "dft", "energy_above_hull_meV_per_atom": 89, "magnetic_order": "none"}, "notes_on_the_results": {"notes": ["By Löwdin's projections, N's p orbital along the axis of Vzz holds 1.39 electrons, and the two across it 1.42 each on average. These counts move charge from anions to cations, so they compare only between sites with like neighbours, and to about 0.03 electron. In our tests an imbalance of under 0.2 electron followed the gradient poorly.", "At Hf, Zr and Ta, a coarser mesh of k-points may change the gradient by up to a quarter, or by 0.04 × 10²¹ V/m² where it is small."]}, "run_times": {"this_property": ["r²SCAN single point with electric field gradients, 2 runs (5 atoms): 34 s (2,000 k-points) and 62 s (4,394 k-points) on 4 vCPUs (Intel Xeon).", "r²SCAN single point (5 atoms, 972 k-points): 29 s on 4 vCPUs (Intel Xeon).", "Together these used 8.3 vCPU-minutes."]}}